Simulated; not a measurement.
{"formula": "Ti4W2C3P3", "space_group": "C2/c", "property": "relaxed structure and formation energy", "method": {"name": "r²SCAN", "program": "our DFT code", "known_error": "On compounds other than oxides and halides in our tests, it missed measured formation enthalpies by 0.06 eV per atom and volumes by 1.6% on average. Its competing phases and elements may have used any of our builds. Put on one zero, their energies agreed within 0.13 meV per atom in nine of ten, but about one magnetic run in fifty ended in another state."}, "notes": ["A learned potential took the relaxation's first steps, and DFT finished it. No distortion of lower symmetry was looked for, except any that an order of spins or orbitals brings, so the crystal may be unstable against one.", "The values with spin–orbit coupling rest on a further run, with no atom moved. All the others leave it out. In our tests on six compounds, our DFT code and VASP differed by 0.01 eV per atom on average in the coupling's effect on the formation energy.", "The hull is built from a list of measured and predicted phases of these elements, in the same method. Most of those were relaxed by a learned potential and then loosely by DFT, which in a few left the potential's cell as it was.", "In our tests the cohesive energies of 22 transition metals missed by 0.4 eV per atom on average, and a compound carries its elements' errors in proportion.", "The states at the Fermi level are averaged over about 0.1 eV.", "A label such as Ti1 counts that element's sites, in the structure's order.", "The formation energy is relative to ω-Ti (lower in r²SCAN than its usual form), bcc W, graphite and black P (measured enthalpies usually start from red P or else from white P, which lies higher).", "Our list of phases has no other structure of this formula, so none was compared."], "values": {"formation_energy_eV_per_atom": -0.898, "energy_above_hull_meV_per_atom": 0, "cohesive_energy_eV_per_atom": 6.54, "band_gap_eV": 0.0, "states_at_fermi_level_per_eV_per_atom": 0.32, "unenhanced_sommerfeld_coefficient_mJ_per_K2_per_mol_of_atoms": 0.75, "density_g_per_cm3": 7.63, "volume_Å3_per_atom": 12.47, "magnetic_order": "none", "formation_energy_with_spin_orbit_eV_per_atom": -0.888, "band_gap_with_spin_orbit_eV": 0.0, "states_at_fermi_level_with_spin_orbit_per_eV_per_atom": 0.32, "dimensions_of_bonding": 3, "is_polar": false, "nearest_neighbours_Å": {"W–C": 2.11, "Ti–C": 2.14, "Ti–P": 2.48}, "neighbours": {"Ti1 and Ti2": "3 C at 2.14 to 2.19 Å, 3 P at 2.48 to 2.51 Å, 4 W at 2.89 to 3.24 Å and 6 Ti at 2.93 to 3.33 Å [TiC₃P₃ octahedron, angles 80 to 95°]", "W": "3 C (1 at 2.11, 1 at 2.16 and 1 at 2.17 Å), 3 P (1 at 2.52, 1 at 2.53 and 1 at 2.56 Å), 2 W at 2.86 and 3.49 Å and 8 Ti at 2.89 to 3.24 Å [WC₃P₃ octahedron, angles 78 to 97°]", "C1": "2 W at 2.11 Å and 4 Ti (2 at 2.18 and 2 at 2.19 Å)", "C2": "4 Ti (1 at 2.14, 1 at 2.15 and 2 at 2.18 Å) and 2 W at 2.16 and 2.17 Å", "P1 and P2": "4 Ti at 2.48 to 2.51 Å and 2 W at 2.52 to 2.56 Å"}, "lowest_mixture_of_other_formulas": [{"formula": "TiP", "space_group": "P6_3/mmc", "share_of_atoms": 0.5, "formation_energy_eV_per_atom": -1.314, "structure_is_from": "the Materials Project"}, {"formula": "TiW2C3", "space_group": "R-3m", "share_of_atoms": 0.5, "formation_energy_eV_per_atom": -0.467, "structure_is_from": "our own calculations"}], "energy_above_that_mixture_meV_per_atom": -8}, "structure": {"cell": {"a": 9.584, "b": 5.55, "c": 11.701, "beta": 105.86}, "sites": [["Ti", "8f", 0.1172, 0.0807, 0.102], ["Ti", "8f", 0.2146, 0.085, 0.398], ["W", "8f", 0.0539, 0.4144, 0.905], ["C", "4c", 0.25, 0.25, 0], ["C", "8f", 0.0845, 0.2462, 0.4999], ["P", "4e", 0, 0.9152, 0.25], ["P", "8f", 0.1662, 0.4172, 0.2504]], "relaxed_in": "r²SCAN", "before_relaxation": {"source": "a calculated one from the Open Quantum Materials Database", "space_group": "C2/c", "cell": {"a": 9.584, "b": 5.543, "c": 11.774, "beta": 105.77}, "sites": [["Ti", "8f", 0.1171, 0.0806, 0.1017], ["Ti", "8f", 0.2146, 0.0853, 0.3983], ["W", "8f", 0.0541, 0.4141, 0.9046], ["C", "4c", 0.25, 0.25, 0], ["C", "8f", 0.0841, 0.2473, 0.5], ["P", "4e", 0, 0.9171, 0.25], ["P", "8f", 0.1669, 0.4171, 0.2503]]}}, "notes_on_the_results": {"notes": ["Through its 3 C and 3 P, each Ti shares a face with 1 Ti, edges with 5 Ti and 4 W, and corners with 5 Ti (Ti–C/P–Ti 135 to 180°) and 4 W. Through its 3 C and 3 P, W shares a face with 1 W, edges with 8 Ti and 1 W, and corners with 8 Ti and 1 W (W–C–W 180°).", "No lower state came from starting with parallel spins."]}, "run_times": {"relaxation_and_ground_state": ["The learned potential PET-MAD, first guess at the structure, which DFT may not use (24 atoms): 10 s on 4 vCPUs (AMD EPYC).", "Our DFT code, r²SCAN single point (24 atoms, 32 k-points, spin-polarised): 27 s on 4 vCPUs (AMD EPYC).", "Our DFT code, r²SCAN single point, 4 runs (24 atoms): from 9 s (120 k-points, light settings) to 19 s (120 k-points, spin-polarised, light settings) on 16 vCPUs (AMD EPYC), summing to 52 s.", "Our DFT code, r²SCAN relaxation (24 atoms, 144 k-points, 6 steps): 20 s on 16 vCPUs (AMD EPYC).", "Our DFT code, r²SCAN single point with band energies (24 atoms, 144 k-points, bands at 219 k-points): 36 s on 16 vCPUs (AMD EPYC).", "Our DFT code, r²SCAN single point with density of states (24 atoms, 81 k-points, 648-point k-mesh for the density of states): 18 s on 16 vCPUs (AMD EPYC).", "Our DFT code, r²SCAN+SOC single point with density of states (24 atoms, 81 k-points, 648-point k-mesh for the density of states): 1.7 min on 16 vCPUs (AMD EPYC).", "Together these used 63 vCPU-minutes."]}}